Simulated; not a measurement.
{"formula": "CoNb4Te4", "space_group": "Pbam", "property": "Bader charges", "method": {"name": "r²SCAN+rVV10, with Bader's analysis of the density", "program": "our DFT code", "known_error": "In our tests on over 100 crystals, our DFT code's and VASP's mean charges of an element differed by 0.01 e in the median, and by about 0.3 e at most, in perchlorates, where our DFT code's match a calculation with all the electrons."}, "notes": ["A Bader charge is not an oxidation state: in a salt it's usually smaller, and in an alloy it also counts how the atoms share the space.", "Our own script averages the atoms' charges, and gives any maximum of the density on a bond between two like atoms of a non-metal or metalloid to those atoms.", "Electrons between the atoms, as in an electride, count as an atom's unless the density has a maximum there.", "The values leave out spin–orbit coupling.", "The remaining notes are on the crystal's structure and ground state.", "r²SCAN+rVV10 can give a metal moments that are too large, or that the real one lacks, and can choose the wrong order."], "values": {"mean_charges_e": {"Co": -1.06, "Nb": 1.0, "Te": -0.73}, "mean_basin_volumes_Å3": {"Co": 13.8, "Nb": 15.4, "Te": 39.6}}, "structure": {"cell": {"a": 10.575, "b": 18.343, "c": 4.823}, "sites": [["Co", "4e", 0, 0, 0.25], ["Nb", "4g", 0.0649, 0.1204, 0], ["Nb", "4g", 0.2108, 0.964, 0], ["Nb", "4h", 0.1031, 0.8892, 0.5], ["Nb", "4h", 0.1942, 0.06, 0.5], ["Te", "4g", 0.1673, 0.6022, 0], ["Te", "4g", 0.1746, 0.8114, 0], ["Te", "4h", 0.1069, 0.2065, 0.5], ["Te", "4h", 0.142, 0.4365, 0.5]], "relaxed_in": "r²SCAN+rVV10", "starting_structure": "a calculated one from the Materials Cloud three-dimensional crystals database, as copied in the data set Massive Atomic Diversity"}, "ground_state": {"method": "r²SCAN+rVV10", "program": "our DFT code", "energy_above_hull_meV_per_atom": 0, "magnetic_order": "antiferromagnetic"}, "run_times": {"this_property": ["Our DFT code, r²SCAN+rVV10 single point with Bader charges (36 atoms, 112 k-points, spin-polarised): 18 min on 16 vCPUs (AMD EPYC)."]}}